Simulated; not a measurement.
{"formula": "Pt5Cu6", "space_group": "P1", "property": "relaxed structure and formation energy", "method": {"name": "r²SCAN", "program": "dft", "known_error": "On alloys and other crystals with few anions or none in our tests, it missed measured formation enthalpies by 0.05 eV per atom and volumes by 1.5% on average. Its competing phases and elements may have used any of our builds. Put on one zero, their energies agreed within 0.13 meV per atom in nine of ten, but about one magnetic run in fifty ended in another state."}, "notes": ["A learned potential took the relaxation's first steps, and DFT finished it. No distortion of lower symmetry was looked for, except any that an order of spins or orbitals brings, so the crystal may be unstable against one.", "The values with spin–orbit coupling rest on a further run, with no atom moved. All the others leave it out.", "The hull is built from a list of measured and predicted phases of these elements, in the same method. Most of those were relaxed by a learned potential and then loosely by DFT, which in a few left the potential's cell as it was.", "In our tests the cohesive energies of 22 transition metals missed by 0.4 eV per atom on average, and a compound carries its elements' errors in proportion.", "The states at the Fermi level are averaged over about 0.1 eV.", "A label such as Pt1 counts that element's sites, in the structure's order.", "The formation energy is relative to fcc Pt and fcc Cu.", "Our list of phases has no other structure of this formula, so none was compared."], "structure": {"cell": {"a": 4.574, "b": 5.981, "c": 6.02, "alpha": 107.78, "beta": 105.02, "gamma": 97.76}, "sites": [["Pt", "1a", 0, 0, 0], ["Pt", "1a", 0.0846, 0.8249, 0.3728], ["Pt", "1a", 0.2822, 0.4745, 0.0945], ["Pt", "1a", 0.379, 0.2951, 0.4688], ["Pt", "1a", 0.4662, 0.1043, 0.8255], ["Cu", "1a", 0.1835, 0.6458, 0.7309], ["Cu", "1a", 0.5517, 0.9223, 0.19], ["Cu", "1a", 0.641, 0.7377, 0.5524], ["Cu", "1a", 0.7334, 0.5591, 0.9137], ["Cu", "1a", 0.8271, 0.3758, 0.2829], ["Cu", "1a", 0.9155, 0.197, 0.6428]], "relaxed_in": "r²SCAN", "before_relaxation": {"source": "a calculated one from the Alexandria database", "space_group": "P1", "cell": {"a": 4.639, "b": 6.037, "c": 6.058, "alpha": 107.59, "beta": 104.88, "gamma": 97.65}, "sites": [["Pt", "1a", 0, 0, 0], ["Pt", "1a", 0.0858, 0.8246, 0.3735], ["Pt", "1a", 0.2813, 0.473, 0.0955], ["Pt", "1a", 0.3769, 0.2928, 0.469], ["Pt", "1a", 0.466, 0.1026, 0.8271], ["Cu", "1a", 0.184, 0.6453, 0.7318], ["Cu", "1a", 0.5517, 0.9208, 0.191], ["Cu", "1a", 0.6401, 0.7357, 0.552], ["Cu", "1a", 0.7331, 0.5582, 0.9146], ["Cu", "1a", 0.8265, 0.3749, 0.2833], ["Cu", "1a", 0.9147, 0.1959, 0.6436]]}}, "values": {"formation_energy_eV_per_atom": -0.134, "energy_above_hull_meV_per_atom": 45, "cohesive_energy_eV_per_atom": 4.84, "band_gap_eV": 0.0, "states_at_fermi_level_per_eV_per_atom": 0.58, "unenhanced_sommerfeld_coefficient_mJ_per_K2_per_mol_of_atoms": 1.37, "density_g_per_cm3": 15.29, "volume_Å3_per_atom": 13.39, "magnetic_order": "none", "formation_energy_with_spin_orbit_eV_per_atom": -0.125, "band_gap_with_spin_orbit_eV": 0.0, "states_at_fermi_level_with_spin_orbit_per_eV_per_atom": 0.61, "dimensions_of_bonding": 3, "is_polar": true, "nearest_neighbours_Å": {"Pt–Cu": 2.58, "Cu–Cu": 2.63, "Pt–Pt": 2.63}, "neighbours": {"Pt1": "7 Cu at 2.58 to 2.72 Å and 5 Pt at 2.63 to 2.77 Å [cuboctahedron]", "Pt2, Pt3 and Pt4": "8 Cu at 2.59 to 2.72 Å and 4 Pt at 2.68 to 2.77 Å [cuboctahedron]", "Pt5": "5 Pt (1 at 2.63 and 4 at 2.69 Å) and 7 Cu at 2.64 to 2.70 Å [cuboctahedron]", "Cu1": "7 Cu at 2.63 to 2.69 Å and 5 Pt (2 at 2.63, 2 at 2.65 and 1 at 2.69 Å) [cuboctahedron]", "Cu2, Cu5 and Cu6": "7 Pt at 2.61 to 2.72 Å and 5 Cu at 2.63 to 2.73 Å [cuboctahedron]", "Cu3 and Cu4": "6 Pt at 2.58 to 2.68 Å and 6 Cu at 2.64 to 2.73 Å [cuboctahedron]"}, "lowest_mixture_of_other_formulas": [{"formula": "PtCu", "space_group": "R-3m", "share_of_atoms": 0.818, "formation_energy_eV_per_atom": -0.184, "structure_is_from": "the Materials Project"}, {"formula": "PtCu3", "space_group": "Pm-3m", "share_of_atoms": 0.182, "formation_energy_eV_per_atom": -0.158, "structure_is_from": "the Materials Project"}], "energy_above_that_mixture_meV_per_atom": 45}, "notes_on_the_results": {"notes": ["The relaxed crystal is itself among the listed phases, one from Alexandria.", "No lower state came from starting with parallel or opposed spins."]}, "run_times": {"relaxation_and_ground_state": ["The learned potential PET-MAD, first guess at the structure, which DFT may not use (11 atoms): 18 s on 4 vCPUs (AMD EPYC).", "r²SCAN single point (11 atoms, 80 k-points, spin-polarised): 32 s on 4 vCPUs (AMD EPYC).", "r²SCAN single point, 14 runs (11 atoms): from 14 s (240 k-points, light settings) to 66 s (616 k-points) on 16 vCPUs, summing to 6.7 min.", "r²SCAN relaxation, 2 runs (11 atoms): 29 s (288 k-points, 5 steps) and 52 s (616 k-points, 4 steps) on 16 vCPUs (AMD EPYC).", "r²SCAN single point with band energies (11 atoms, 336 k-points, bands at 804 k-points): 76 s on 16 vCPUs (Intel Xeon).", "r²SCAN single point with density of states (11 atoms, 140 k-points, 1,120-point k-mesh for the density of states): 30 s on 16 vCPUs (AMD EPYC).", "r²SCAN+SOC single point with density of states (11 atoms, 140 k-points, 1,120-point k-mesh for the density of states): 2.2 min on 16 vCPUs (AMD EPYC).", "Together these used 3.3 vCPU-hours."]}}